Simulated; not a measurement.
{"formula": "Au5Zn4Ga", "space_group": "P4/mmm", "property": "orbital make-up of the electronic states", "method": {"name": "r²SCAN, with Löwdin's projections of the states", "program": "our DFT code", "known_error": "In our tests on 61 crystals, our DFT code and VASP agreed within 0.05 eV on a centre and 1 point on a share nine times in ten, but another choice of orbitals often changes a share by 10 to 60% of itself, and typically moves a centre by 0.1 eV, or by 0.3 for an early metal's d and 0.7 for a metal's p."}, "notes": ["Our DFT code projects the states on free atoms' orbitals, made orthogonal by Löwdin's method, and our own script averages over energy, so counts and shares are approximate.", "A shell's centre is the mean energy of the middle 80% of its filled states, over all its element's atoms, and its marks are the means around their 10% and 90% points. Its count includes its share of the bonds, so a formally empty shell has one too.", "In our tests against measurement (in arXiv:1505.05245 and arXiv:2007.11150), r²SCAN put the d states of Zn and Cd 1.6 to 3.2 eV too high.", "Energies are from the Fermi level, and states are counted down to −12 eV, or −17 for Zn 3d, Ga 4s and Ga 4p. A shell may have gaps between its marks, so its centre is a mean and needn't be a level. Weight in a distant band can pull a mark far out, and the centre too.", "Densities of states are of both spins, and are converged to about 5%, except beside narrow peaks and in dips. Those at the Fermi level are averaged over about 0.1 eV, so beside a steep edge they take in its tail.", "These states are calculated without spin–orbit coupling, which would split Au 5d."], "caution": "Some of these results are doubtful; see the notes after them.", "structure": {"cell": {"a": 3.151, "c": 16.029}, "sites": [["Au", "1a", 0, 0, 0], ["Au", "2g", 0, 0, 0.196], ["Au", "2g", 0, 0, 0.3921], ["Zn", "2h", 0.5, 0.5, 0.0976], ["Zn", "2h", 0.5, 0.5, 0.2934], ["Ga", "1d", 0.5, 0.5, 0.5]], "relaxed_in": "r²SCAN", "starting_structure": "a calculated one from the Alexandria database"}, "values": {"filled_shells": {"Au 5d": {"electrons_per_atom": 9.8, "centre_eV": -5.16, "lower_mark_eV": -7.1, "upper_mark_eV": -3.7}, "Zn 3d": {"electrons_per_atom": 10.0, "centre_eV": -7.96, "lower_mark_eV": -8.4, "upper_mark_eV": -6.8}, "Ga 4s": {"electrons_per_atom": 1.4, "centre_eV": -6.03, "lower_mark_eV": -10.0, "upper_mark_eV": -0.7}, "Ga 4p": {"electrons_per_atom": 2.4, "centre_eV": -4.47, "lower_mark_eV": -8.7, "upper_mark_eV": -0.8}}, "states_at_the_fermi_level_per_eV_per_atom": 0.22, "mean_states_per_eV_per_atom_in_ranges_from_the_fermi_level": {"−1.5 to 0 eV": 0.27, "−0.3 to 0 eV": 0.25, "0 to 0.3 eV": 0.22, "0 to 1.5 eV": 0.24}, "shares_at_the_fermi_level_percent": {"Au 5d": 12, "Ga 4p": 12, "Ga 4s": 7, "Zn 3d": 1, "the rest": 68}, "states_at_the_fermi_level_per_eV_per_atom_of_its_element": {"Au 5d": 0.055, "Zn 3d": 0.004, "Ga 4s": 0.17, "Ga 4p": 0.26}}, "ground_state": {"method": "r²SCAN", "program": "our DFT code", "energy_above_hull_meV_per_atom": 53, "magnetic_order": "none"}, "notes_on_the_results": {"notes": ["Within 1.5 eV of the Fermi level the density of states, per eV and atom and averaged over about 0.1 eV, is highest (0.31) at the upper end of that range. Within 1.5 eV of the Fermi level it is lowest (0.21) at +0.40 eV.", "The rest of the states lies in shells that aren't named, such as most elements' outer s, or in no orbital, as between the atoms. At the Fermi level it is so large that the named shells are a poor description. Most metals' empty p shells aren't projected on, so their neighbours' counts and shares take in part of that weight."]}, "run_times": {"this_property": ["Our DFT code, r²SCAN single point with density of states (10 atoms, 363 k-points, 1,764-point k-mesh for the density of states): 16 s on 16 vCPUs (AMD EPYC)."]}}